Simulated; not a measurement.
{"formula": "CsPbAcSe3", "space_group": "P2_1/m", "property": "electric field gradients and quadrupole couplings", "method": {"name": "r²SCAN+rVV10", "program": "dft", "known_error": "In our tests on 74 crystals, 83 quadrupole couplings of various elements lay typically 10% from the measured ones, and within 25% four times in five, though small ones can be far off."}, "notes": ["The gradients are for atoms at rest. Vzz is the tensor's principal value of largest size. A coupling is the size of eQVzz/h, for the isotope's tabulated quadrupole moment Q (Stone, IAEA, INDC(NDS)-0833, 2021). A site's number counts its element's sites in the structure's order.", "Spin–orbit coupling is left out, which can move the gradients at and beside Pb. In our tests it moved some heavy elements' by next to nothing, and Bi's in Bi₂Se₃ by over half.", "We haven't compared a gradient at Pb and Ac with measurement, so the known error doesn't cover it.", "The remaining notes are on the crystal's structure and ground state.", "Without spin–orbit coupling, the gap in r²SCAN+rVV10 of a compound of Pb, Bi or Po can be far wider than the real one, as it is in PbTe and Bi₂Te₃.", "With spin–orbit coupling a gap in r²SCAN+rVV10 is usually too narrow, so it needn't be nearer the real one than the gap without."], "caution": "Some of these results are doubtful; see the notes after them.", "structure": {"cell": {"a": 9.271, "b": 4.459, "c": 11.99, "beta": 106.73}, "sites": [["Cs", "2e", 0.2451, 0.25, 0.2757], ["Pb", "2e", 0.1415, 0.25, 0.56], ["Ac", "2e", 0.6558, 0.25, 0.1511], ["Se", "2e", 0.0961, 0.25, 0.7763], ["Se", "2e", 0.583, 0.25, 0.8855], ["Se", "2e", 0.6599, 0.25, 0.4159]], "relaxed_in": "r²SCAN+rVV10", "starting_structure": "a calculated one from the Alexandria database"}, "values": {"sites": {"Cs": {"Vzz_1e21_V_per_m2": -5.44, "asymmetry": 0.16, "Vzz_axis": "along a", "isotope": "133Cs", "quadrupole_coupling_size_MHz": 0.451, "highest_NQR_line_MHz": 0.096}, "Pb": {"Vzz_1e21_V_per_m2": -16.4, "asymmetry": 0.1}, "Ac": {"Vzz_1e21_V_per_m2": 11.6, "asymmetry": 0.35}, "Se1": {"Vzz_1e21_V_per_m2": 22.1, "asymmetry": 0.11}, "Se2": {"Vzz_1e21_V_per_m2": 1.87, "asymmetry": 0.34}, "Se3": {"Vzz_1e21_V_per_m2": -17.8, "asymmetry": 0.94}}}, "ground_state": {"method": "r²SCAN+rVV10", "program": "dft", "energy_above_hull_meV_per_atom": 95, "magnetic_order": "none"}, "notes_on_the_results": {"notes": ["Where the asymmetry is near 1, Vzz's sign and axis say little."]}, "run_times": {"this_property": ["r²SCAN+rVV10 single point with electric field gradients (12 atoms, 84 k-points): 23 s on 16 vCPUs (Intel Xeon)."]}}